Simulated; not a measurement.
{"formula": "CaNiCu2Ga4", "space_group": "R-3m", "property": "relaxed structure and formation energy", "method": {"name": "r²SCAN", "program": "dft", "known_error": "On alloys and other crystals with few anions or none in our tests, it missed measured formation enthalpies by 0.05 eV per atom and volumes by 1.5% on average. Its competing phases and elements may have used any of our builds. Put on one zero, their energies agreed within 0.13 meV per atom in nine of ten, but about one magnetic run in fifty ended in another state."}, "notes": ["A learned potential took the relaxation's first steps, and DFT finished it. No distortion of lower symmetry was looked for, except any that an order of spins or orbitals brings, so the crystal may be unstable against one.", "The hull is built from a list of measured and predicted phases of these elements, in the same method. Most of those were relaxed by a learned potential and then loosely by DFT, which in a few left the potential's cell as it was.", "In our tests the cohesive energies of 22 transition metals missed by 0.4 eV per atom on average, and a compound carries its elements' errors in proportion.", "The states at the Fermi level are averaged over about 0.1 eV.", "A label such as Ga1 counts that element's sites, in the structure's order.", "The formation energy is relative to fcc Ca, ferromagnetic fcc Ni, fcc Cu and α-Ga.", "Our list of phases has no other structure of this formula, so none was compared."], "structure": {"cell": {"a": 4.082, "c": 27.109}, "sites": [["Ca", "3a", 0, 0, 0], ["Ni", "3b", 0, 0, 0.5], ["Cu", "6c", 0, 0, 0.2298], ["Ga", "6c", 0, 0, 0.1327], ["Ga", "6c", 0, 0, 0.4065]], "relaxed_in": "r²SCAN", "before_relaxation": {"source": "a calculated one from the Alexandria database", "space_group": "R-3m", "cell": {"a": 4.142, "c": 27.137}, "sites": [["Ca", "3a", 0, 0, 0], ["Ni", "3b", 0, 0, 0.5], ["Cu", "6c", 0, 0, 0.2319], ["Ga", "6c", 0, 0, 0.1323], ["Ga", "6c", 0, 0, 0.4053]]}}, "values": {"formation_energy_eV_per_atom": -0.3, "energy_above_hull_meV_per_atom": 89, "cohesive_energy_eV_per_atom": 3.54, "band_gap_eV": 0.0, "states_at_fermi_level_per_eV_per_atom": 0.31, "unenhanced_sommerfeld_coefficient_mJ_per_K2_per_mol_of_atoms": 0.74, "density_g_per_cm3": 6.43, "volume_Å3_per_atom": 16.3, "magnetic_order": "none", "dimensions_of_bonding": 3, "is_polar": false, "nearest_neighbours_Å": {"Cu–Ga": 2.49, "Ni–Ga": 2.53, "Ca–Ga": 3.08}, "neighbours": {"Ca": "6 Ga at 3.08 Å [octahedron, angles 83 to 97°]", "Ni": "8 Ga (6 at 2.53 and 2 at 2.54 Å) and 6 Cu at 2.91 Å", "Cu": "7 Ga (3 at 2.49, 3 at 2.50 and 1 at 2.63 Å) and 3 Ni at 2.91 Å", "Ga1": "4 Cu (3 at 2.49 and 1 at 2.63 Å), 3 Ni at 2.53 Å and 3 Ga at 2.86 Å", "Ga2": "3 Cu at 2.50 Å, 1 Ni at 2.54 Å, 3 Ga at 2.86 Å and 3 Ca at 3.08 Å"}, "shortest_distances_of_other_pairs_Å": {"Ca–Cu": 3.67}, "lowest_mixture_of_other_formulas": [{"formula": "CaCu9Ga4", "space_group": "I4/mcm", "share_of_atoms": 0.375, "formation_energy_eV_per_atom": -0.201, "structure_is_from": "Alexandria"}, {"formula": "Ni2Ga3", "space_group": "P-3m1", "share_of_atoms": 0.312, "formation_energy_eV_per_atom": -0.426, "structure_is_from": "the Materials Project"}, {"formula": "CaGa2", "space_group": "P6_3/mmc", "share_of_atoms": 0.268, "formation_energy_eV_per_atom": -0.601, "structure_is_from": "the Materials Project"}, {"formula": "CaCuGa3", "space_group": "Cmcm", "share_of_atoms": 0.045, "formation_energy_eV_per_atom": -0.424, "structure_is_from": "Alexandria"}], "energy_above_that_mixture_meV_per_atom": 89}, "notes_on_the_results": {"notes": ["No lower state came from starting with parallel or opposed spins."]}, "run_times": {"relaxation_and_ground_state": ["The learned potential PET-OMat, first guess at the structure, which DFT may not use (8 atoms): 11 s on 4 vCPUs (AMD EPYC).", "r²SCAN single point, 7 runs (8 atoms): from 6 s (338 k-points, light settings) to 20 s (338 k-points, spin-polarised, light settings) on 4 vCPUs (AMD EPYC), summing to 89 s.", "r²SCAN single point, 3 runs (16 atoms, spin-polarised, light settings): from 10 s (169 k-points) to 35 s (196 k-points) on 16 vCPUs, summing to 61 s.", "r²SCAN relaxation (8 atoms, 392 k-points, 5 steps): 7 s on 16 vCPUs (AMD EPYC).", "r²SCAN single point with band energies (8 atoms, 432 k-points, bands at 208 k-points): 9 s on 16 vCPUs (AMD EPYC).", "Together these used 27 vCPU-minutes."]}}